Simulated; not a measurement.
{"formula": "Li4AgGe", "space_group": "Cmcm", "property": "optical response and colour of a metal", "method": {"name": "r²SCAN", "program": "dft", "known_error": "In our tests on 21 metals, its reflectance near 633 nm missed the measured one by 4 percentage points in the median, but by 19 to 28 in copper, TiN and AuAl₂, and in an earlier test by 38 in VN."}, "notes": ["The spectrum is that of independent particles, without local fields or spin–orbit coupling. The free electrons' damping isn't calculated, but taken as 0.1 eV. The transitions between bands are smeared by 0.1 eV, and their lifetimes, which would smooth peaks and dips, are left out.", "A reflectance is a flat surface's at normal incidence, and the colour is that of its mirror reflection in daylight. They and ε are means over polarisations. The film is free-standing and has that mean ε, and the sunlight is AM1.5G. The sphere is far smaller than the wavelength, and a value for a range is a mean over photon energy. The dip is the lowest clear local minimum from 390 to 750 nm, and its place is only rough.", "The lowest plasmon is taken as the first energy at which ε₁ rises through zero with an ε₂ under 2, or under 5 if that zero is sharp. The strongest peak of energy loss can lie far higher. Over 8 eV ε₁ often grazes zero, so the plasmon can be many eV wide, and another zero could have counted. Its energy hasn't been tested against measurement."], "structure": {"cell": {"a": 5.301, "b": 15.18, "c": 4.455}, "sites": [["Li", "8g", 0.2316, 0.0418, 0.25], ["Li", "8g", 0.2451, 0.2079, 0.25], ["Ag", "4c", 0, 0.3816, 0.25], ["Ge", "4c", 0, 0.8697, 0.25]], "relaxed_in": "r²SCAN", "starting_structure": "a calculated one from the Alexandria database"}, "values": {"unscreened_plasma_energy_of_free_electrons_eV": 4.4, "least_unscreened_plasma_energy_over_polarisations_eV": 3.36, "polarisation_of_plasmon_and_onset": "along a", "lowest_plasmon_eV": 11.22, "interband_onset_eV": null, "reflectance_percent": {"450 nm": 45, "550 nm": 51, "633 nm": 56, "650 nm": 57}, "permittivity_at_633_nm": {"ε1": -6.0, "ε2": 15}, "dip_in_reflectance": {"wavelength_nm": 410, "reflectance_percent": 44}, "interband_ε2": {"0.5 eV": 31, "0.75 eV": 19, "1 eV": 25, "1.25 eV": 24, "1.5 eV": 21, "2 eV": 15, "3 eV": 6.3, "5 eV": 4.8}, "plasmonic_quality_−ε1/ε2_at_633_nm": 0.39, "colour_CIELAB": {"L*": 77, "a*": 2, "b*": 6, "C*": 6}, "sunlight_absorbed_by_an_opaque_piece_percent": 42, "daylight_through_a_10_nm_film_percent": 33, "width_of_hyperbolic_range_eV": 0.18, "absorption_of_a_small_sphere_in_water_um2_per_um3": {"400 to 700 nm": 23, "700 to 1350 nm": 6.9}, "mean_interband_ε2_from_800_to_2500_nm": 23}, "ground_state": {"method": "r²SCAN", "program": "dft", "energy_above_hull_meV_per_atom": 31, "magnetic_order": "none"}, "notes_on_the_results": {"notes": ["The free electrons' plasma energy is 4.40 eV (5.3 along a, 3.4 along b and 4.3 along c). The plasmon is given for light polarised along a, where the crystal conducts best. That polarisation's ε₁ first rises through zero at 1.18 eV, but with an ε₂ of 28 that is too damped to count as a plasmon. The lowest zero that is sharp, or has little loss, is the plasmon at 11.22 eV.", "Up to 8 eV, the mean ε₂ of the transitions between bands has local peaks of 25 at 1.1 eV and 8.0 at 3.5 eV. For light polarised along a, the ε₂ of the transitions between bands is already over 1 at 0.3 eV, the lowest energy that is looked at, so no onset is given. A clear window, in which it stays under 1 just above the plasmon, is looked for only where the plasmon lies under 5 eV.", "At 633 nm, by axis, ε is −10 + 29i along a, −5.8 + 11i along b and −2.2 + 5.9i along c. Depending on the polarisation, it reflects 66% along a, 57% along b and 44% along c, a contrast of 23 points by the unrounded values.", "The absorption of a small sphere of it in water has no strong, clear peak between 0.5 and 5 eV, but rises to 111 μm² per μm³ by 5 eV. The sphere's plasmon needs ε₁ near −3.5 and a small ε₂.", "From 3.00 eV to 3.18 eV the crystal is hyperbolic: ε₁ is negative for one polarisation and positive for another, and in both larger in size than ε₂. The loss matters least at 3.08 eV, where ε is −10 + 7.1i along a, 0.35 + 6.5i along b and 6.1 + 5.3i along c. Its lower end is set by the positive ε₁, and just beyond it ε is 4.7 + 4.7i along c. Its upper end is set by the positive ε₁, and just beyond it ε is 7.2 + 7.3i along c."]}, "run_times": {"this_property": ["r²SCAN single point with independent-particle optics (12 atoms, 336 k-points, 168-point k-mesh for the optics, 101 bands, k·p interpolation between the k-points): 57 s on 4 vCPUs (Intel Xeon)."]}}